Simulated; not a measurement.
{"material": "amorphous SiO₂/largely crystalline HfO₂ with an oxide layer of 75% Na and 25% Ti", "family": "dipole layers between amorphous silica and largely crystalline hafnia", "design": {"dopant": "Ti", "codopant": "Na", "share": 75}, "added_cations_1e14_per_cm2": {"Na": 5.44, "Ti": 1.81}, "method": "Learned potentials made this structure. NEP89 quenched the two films, and PET-MAD relaxed them, and then, with every mass set to 25 u, melted the middle of the stack at 5000 K, held it at 3200 K for 4.5 ps, cooled it to 1400 K in 9 ps and then to 100 K, and relaxed it. r²SCAN at 500 eV (PAW, Γ point, dipole correction) then relaxed it for up to 12 steps, towards 0.12 eV/Å. Atoms tagged 0 stayed where the potentials put them, and those tagged 2 moved as one body. The undoped stacks' and crystalline oxides' values were calculated beforehand in the DFT code, with the same PAW files. A threshold shift is the vacuum step of a blank, which is the same stack with a layer of HfO₂, less this stack's.", "check_against_measurements": "This method missed its check: for six elements, differences between mean shifts were 0.32 V off, where 0.25 was allowed and predicting no change gives 0.44. That supports a large change's direction, and not its size. The other quantities are unchecked. No measured shift was compared for Na. Measured with Ti alone, in other stacks: about +0.25 V for 1 nm of its oxide (Maeng et al., Applied Physics Letters 96, 082905, 2010).", "limits": "There is no silicon channel, gate metal or fixed charge, and the layer was put at the interface by hand. The potentials have no explicit long-range electrostatics. PET-MAD's energies favour large dipoles more than r²SCAN's do, so it probably exaggerates differences between layers. The slab's free faces can set its gap. The melt's height is fixed by an assumed volume for each oxide, which the added thickness mostly repeats.", "note": "This is one small glass. Its step scatters from glass to glass by 0.6 to 1.2 V, depending on the layer, so only the mean of many is a prediction. A state's shares are as the DFT code divides it among the atoms, and another division would give other shares.", "zero_of_the_shifts": "The blank only adds HfO₂ to HfO₂, which should shift nothing, yet its vacuum step lies 0.26 ± 0.05 V from that of the stack with no layer, for an unknown cause. So the zero of these shifts is unsure by about that much, and those from the blank were mostly more negative than the measured ones.", "threshold_shift_of_all_cells_V": {"mean": -1.309, "standard_error": 0.075, "cells": 128, "mean_from_the_stack_with_no_layer": -1.045}, "r2SCAN": {"vacuum_step_hafnia_less_silica_eV": -0.024, "slab_gap_eV": 3.179, "highest_filled_state_shares": {"O": 0.94, "Si": 0.0, "Hf": 0.05, "Na": 0.0, "Ti": 0.0}, "lowest_empty_state_shares": {"O": 0.2, "Si": 0.01, "Hf": 0.02, "Na": 0.0, "Ti": 0.76}, "threshold_shift_V": -1.547, "largest_force_left_eV_per_angstrom": 0.325, "dopants": {"Na": {"effective_coordination_number": 3.96, "oxygen_bond_angstrom": 2.376, "share_of_its_oxygens_on_Si": 0.58, "share_of_its_oxygens_on_Hf": 0.54}, "Ti": {"effective_coordination_number": 4.42, "oxygen_bond_angstrom": 1.872, "share_of_its_oxygens_on_Si": 0.38, "share_of_its_oxygens_on_Hf": 0.5}}, "Si_O_Si_bridges": 43, "oxygens_on_one_Si": 10, "O_O_bonds": 0}, "structure_from_the_learned_potentials": {"cell_angstrom": [10.5, 10.5, 28.0], "elements": "O Si Si O O Si Si O O Si O O O O O O Si Si O O O O O Si O O O O O Si O O Si Si Si O O O O O Si O Si O O Si O Si O O O O O O Si Si Si O Si O Si O O O O O Si Si Si O O O O O O O Hf O O Hf Hf O Hf O Hf O O Hf O O O Hf O O Hf O Hf O O Hf O O O O Hf O O O Hf Hf O O O Hf O Hf O Hf O O O Hf O Hf O Hf O O O Hf O O Hf O O Hf O Hf O O O Hf O O Na Ti Na O Ti O O O Na O Na O Na Na O", "tags": "011101101001001000001100111100000101100011010011010001100011010011011000122121121211212112122221111211222212211222212111211221121211122122112122111111111111111", "positions_angstrom": [[3.617, 1.126, 7.266], [1.572, 1.161, 10.672], [8.372, 0.221, 11.793], [8.301, 0.985, 10.342], [2.63, 7.328, 5.44], [6.885, 5.845, 11.501], [2.605, 2.91, 12.878], [6.095, 4.151, 5.677], [9.226, 7.974, 13.559], [1.507, 3.139, 6.062], [9.418, 0.23, 5.894], [1.875, 8.046, 9.928], [2.141, 4.634, 5.823], [0.182, 6.115, 5.886], [5.83, 2.697, 10.044], [10.441, 2.784, 5.73], [6.279, 2.517, 5.867], [1.749, 6.162, 6.216], [7.219, 9.412, 6.745], [8.988, 1.961, 7.816], [1.431, 2.049, 12.043], [9.853, 9.933, 11.86], [2.459, 2.173, 5.166], [8.832, 9.543, 6.846], [5.671, 4.816, 11.359], [4.176, 8.816, 10.675], [9.487, 7.491, 10.864], [4.048, 7.382, 14.602], [9.32, 8.074, 6.45], [2.61, 7.685, 8.535], [4.846, 8.746, 6.206], [6.202, 2.205, 7.466], [6.778, 5.261, 6.667], [9.074, 8.461, 12.055], [9.443, 6.507, 6.822], [0.274, 1.193, 9.732], [8.136, 0.99, 13.169], [1.699, 2.822, 7.657], [9.465, 6.393, 8.453], [7.808, 2.2, 5.415], [2.54, 7.904, 14.254], [6.022, 7.132, 10.96], [3.26, 8.761, 5.983], [0.217, 5.122, 10.504], [5.09, 1.649, 5.15], [9.194, 1.832, 6.192], [2.793, 1.677, 9.748], [2.625, 8.782, 11.176], [9.324, 9.931, 8.345], [8.087, 5.378, 10.523], [3.969, 6.852, 8.849], [2.619, 8.9, 7.461], [6.53, 4.688, 8.167], [2.035, 10.26, 11.306], [5.264, 3.287, 11.468], [3.077, 2.262, 8.293], [6.088, 8.315, 7.113], [6.265, 6.781, 6.622], [9.53, 6.049, 10.06], [1.683, 3.998, 13.612], [3.602, 1.123, 5.636], [3.613, 3.346, 11.652], [8.343, 5.433, 6.322], [1.749, 6.509, 7.823], [7.585, 9.249, 11.843], [2.494, 8.085, 12.596], [5.746, 3.326, 8.544], [9.322, 0.908, 9.053], [5.05, 7.713, 9.852], [5.972, 8.356, 8.745], [3.092, 10.142, 5.133], [4.138, 3.494, 8.394], [9.806, 0.007, 15.41], [0.245, 7.901, 20.844], [0.294, 9.653, 22.798], [6.977, 2.429, 19.12], [1.66, 9.651, 21.324], [6.559, 6.26, 15.602], [6.796, 9.24, 15.532], [6.909, 2.644, 21.342], [6.193, 9.238, 17.56], [5.497, 0.899, 20.854], [5.907, 2.207, 17.464], [4.149, 2.878, 18.29], [9.5, 4.395, 22.434], [7.388, 6.184, 12.969], [8.352, 9.648, 22.864], [9.29, 7.629, 18.236], [9.401, 7.516, 16.31], [8.02, 4.394, 21.055], [1.014, 4.336, 17.136], [6.909, 6.145, 21.342], [3.095, 9.649, 22.858], [8.354, 6.148, 22.864], [1.66, 2.65, 21.321], [2.48, 9.689, 19.307], [2.937, 7.749, 18.679], [9.698, 5.049, 14.742], [9.176, 5.696, 18.671], [6.912, 9.646, 21.338], [9.555, 2.511, 18.515], [7.054, 9.947, 19.265], [5.539, 2.644, 22.814], [5.493, 4.394, 20.856], [1.658, 6.151, 21.324], [2.775, 7.901, 21.04], [7.348, 7.689, 18.104], [8.023, 7.896, 21.05], [9.499, 7.897, 22.434], [2.981, 4.554, 18.197], [1.315, 7.989, 17.523], [5.494, 7.89, 20.855], [8.353, 2.644, 22.867], [9.501, 0.898, 22.433], [5.539, 6.143, 22.814], [0.698, 9.702, 16.642], [0.243, 4.4, 20.842], [3.004, 1.079, 18.691], [4.809, 0.522, 17.701], [5.578, 3.795, 16.15], [0.296, 2.65, 22.799], [10.434, 4.192, 18.805], [4.171, 6.031, 18.593], [4.242, 4.398, 22.436], [5.538, 9.647, 22.805], [8.437, 6.57, 14.803], [1.796, 2.789, 19.215], [2.777, 0.899, 21.038], [3.174, 5.129, 16.188], [4.242, 7.897, 22.436], [7.585, 0.814, 17.117], [9.767, 9.763, 18.224], [8.582, 0.856, 18.907], [2.773, 4.403, 21.04], [0.295, 6.148, 22.8], [7.854, 0.322, 15.134], [0.248, 0.904, 20.842], [4.243, 0.897, 22.434], [1.931, 0.676, 17.093], [1.68, 5.912, 19.212], [8.026, 0.897, 21.047], [1.17, 5.029, 15.256], [3.096, 2.65, 22.85], [3.096, 6.151, 22.855], [0.697, 0.076, 13.54], [4.815, 5.703, 15.318], [6.459, 5.632, 17.972], [3.462, 2.113, 14.023], [5.178, 2.873, 14.422], [4.411, 8.441, 17.549], [2.055, 9.298, 14.941], [6.033, 1.477, 15.267], [5.926, 8.16, 13.339], [5.909, 2.549, 12.732], [10.055, 4.178, 12.446], [4.746, 4.667, 13.908], [3.791, 0.095, 15.619], [2.253, 4.882, 9.768], [1.435, 6.806, 14.589]]}, "structure_after_r2SCAN": {"cell_angstrom": [10.5, 10.5, 28.0], "elements": "O Si Si O O Si Si O O Si O O O O O O Si Si O O O O O Si O O O O O Si O O Si Si Si O O O O O Si O Si O O Si O Si O O O O O O Si Si Si O Si O Si O O O O O Si Si Si O O O O O O O Hf O O Hf Hf O Hf O Hf O O Hf O O O Hf O O Hf O Hf O O Hf O O O O Hf O O O Hf Hf O O O Hf O Hf O Hf O O O Hf O Hf O Hf O O O Hf O O Hf O O Hf O Hf O O O Hf O O Na Ti Na O Ti O O O Na O Na O Na Na O", "tags": "011101101001001000001100111100000101100011010011010001100011010011011000122121121211212112122221111211222212211222212111211221121211122122112122111111111111111", "positions_angstrom": [[3.617, 1.126, 7.266], [1.565, 1.183, 10.656], [8.416, 0.248, 11.776], [8.302, 0.991, 10.322], [2.63, 7.328, 5.44], [6.819, 5.929, 11.515], [2.607, 2.883, 12.89], [6.095, 4.151, 5.677], [9.262, 8.006, 13.577], [1.507, 3.139, 6.062], [9.418, 0.23, 5.894], [1.83, 8.068, 9.888], [2.141, 4.634, 5.823], [0.182, 6.115, 5.886], [5.836, 2.728, 10.042], [10.441, 2.784, 5.73], [6.279, 2.517, 5.867], [1.749, 6.162, 6.216], [7.219, 9.412, 6.745], [8.988, 1.961, 7.816], [1.425, 2.085, 12.0], [9.88, 9.938, 11.83], [2.459, 2.173, 5.166], [8.832, 9.543, 6.846], [5.701, 4.802, 11.437], [4.132, 9.02, 10.382], [9.507, 7.53, 10.853], [4.124, 7.258, 14.376], [9.32, 8.074, 6.45], [2.61, 7.685, 8.535], [4.846, 8.746, 6.206], [6.202, 2.205, 7.466], [6.778, 5.261, 6.667], [9.101, 8.472, 12.069], [9.443, 6.507, 6.822], [0.282, 1.203, 9.7], [8.249, 1.023, 13.156], [1.699, 2.822, 7.657], [9.465, 6.393, 8.453], [7.808, 2.2, 5.415], [2.621, 7.77, 13.972], [5.832, 7.166, 11.02], [3.26, 8.761, 5.983], [0.121, 5.111, 10.547], [5.09, 1.649, 5.15], [9.194, 1.832, 6.192], [2.806, 1.646, 9.736], [2.655, 8.863, 11.039], [9.324, 9.931, 8.345], [7.982, 5.525, 10.468], [3.969, 6.852, 8.849], [2.619, 8.9, 7.461], [6.53, 4.688, 8.167], [1.994, 10.279, 11.316], [5.266, 3.279, 11.483], [3.077, 2.262, 8.293], [6.088, 8.315, 7.113], [6.265, 6.781, 6.622], [9.482, 6.081, 10.065], [1.656, 3.898, 13.689], [3.602, 1.123, 5.636], [3.607, 3.362, 11.656], [8.343, 5.433, 6.322], [1.749, 6.509, 7.823], [7.606, 9.282, 11.883], [2.817, 8.032, 12.357], [5.746, 3.326, 8.544], [9.325, 0.91, 9.046], [5.002, 7.77, 9.821], [5.972, 8.356, 8.745], [3.092, 10.142, 5.133], [4.138, 3.494, 8.394], [9.854, -0.304, 15.274], [0.281, 7.409, 20.496], [0.329, 9.16, 22.45], [7.04, 1.919, 18.852], [1.695, 9.158, 20.975], [6.511, 5.959, 15.504], [6.982, 8.718, 15.28], [6.944, 2.152, 20.994], [6.166, 8.676, 17.226], [5.533, 0.407, 20.505], [5.954, 1.647, 17.218], [4.147, 2.305, 17.89], [9.536, 3.903, 22.086], [7.365, 6.339, 12.941], [8.388, 9.156, 22.516], [8.904, 7.509, 18.41], [9.336, 7.599, 16.418], [8.055, 3.902, 20.707], [1.084, 3.932, 16.883], [6.944, 5.653, 20.994], [3.131, 9.157, 22.51], [8.39, 5.656, 22.516], [1.695, 2.158, 20.973], [2.444, 9.122, 18.929], [2.955, 7.2, 18.29], [9.68, 5.226, 14.822], [9.224, 5.531, 18.504], [6.947, 9.154, 20.989], [9.588, 2.222, 18.25], [7.446, 9.237, 18.871], [5.574, 2.152, 22.466], [5.528, 3.901, 20.507], [1.694, 5.659, 20.975], [2.81, 7.409, 20.691], [7.087, 7.026, 17.893], [8.058, 7.404, 20.702], [9.534, 7.405, 22.085], [3.016, 4.028, 17.976], [1.567, 7.349, 16.87], [5.53, 7.398, 20.507], [8.389, 2.152, 22.519], [9.536, 0.405, 22.084], [5.575, 5.65, 22.466], [0.647, 9.131, 16.441], [0.278, 3.907, 20.494], [2.99, 0.569, 18.382], [4.891, -0.094, 17.5], [5.766, 3.318, 16.029], [0.331, 2.158, 22.451], [10.412, 3.98, 18.49], [4.175, 5.485, 18.509], [4.277, 3.906, 22.088], [5.573, 9.154, 22.457], [8.33, 6.709, 14.888], [1.855, 2.292, 18.902], [2.812, 0.406, 20.689], [3.222, 4.992, 16.082], [4.277, 7.405, 22.088], [7.7, 0.414, 16.859], [10.0, 9.408, 18.16], [8.766, 0.507, 18.63], [2.808, 3.91, 20.692], [0.33, 5.656, 22.452], [7.947, -0.054, 14.935], [0.283, 0.412, 20.494], [4.278, 0.405, 22.086], [1.916, 0.189, 16.837], [1.646, 5.435, 18.891], [8.061, 0.404, 20.699], [1.163, 5.084, 15.225], [3.132, 2.157, 22.502], [3.132, 5.659, 22.507], [0.762, 0.149, 13.557], [4.756, 5.639, 15.14], [6.389, 4.96, 17.686], [3.454, 1.954, 13.934], [5.238, 2.601, 14.366], [4.455, 7.799, 17.145], [2.059, 9.114, 14.65], [5.965, 0.974, 15.05], [5.854, 8.227, 13.165], [5.932, 2.402, 12.639], [10.004, 4.345, 12.566], [4.727, 4.397, 13.881], [3.69, -0.022, 15.32], [2.253, 4.934, 10.087], [1.544, 6.618, 14.068]]}, "run_times": ["melt and quench of 2 cells with the learned potential PET-MAD, 64 runs (159 atoms): 2,550 to 6,234 s each on 4 vCPUs (AMD EPYC, Intel Xeon).", "r²SCAN relaxation, 128 runs (159 atoms): 99 to 938 s each on 16 vCPUs (AMD EPYC, Intel Xeon).", "HSE06 single point, 4 runs (159 atoms): 542 to 815 s each on 16 vCPUs (AMD EPYC, Intel Xeon)."]}